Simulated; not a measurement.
{"formula": "Sr2RuO5", "space_group": "Pnma", "property": "dielectric response", "method": {"name": "PBEsol+U (U = 3.5 eV on Ru) perturbation theory, at 0 K, in its magnetic order and averaged over that order's domains", "program": "dft", "known_error": "In our tests of PBEsol on magnetic insulators, nearly all with a U, the electronic permittivity was typically 17% above the measured one (17 crystals, whose mean errors ran from 5 to 40%), and the static one typically 15% off, mostly too high, and at worst by about 43% (19, many measured at room temperature), but no tested crystal had a moment on a 4d or 5d metal."}, "notes": ["The indices and the reflectance, at normal incidence, hold well below the gap and above the vibrations, and the polarisability is by Clausius and Mossotti's relation. A single permittivity is a mean over directions, and the single index and the reflectance follow from the mean electronic permittivity. The principal indices are listed lowest first, and the birefringence is their spread.", "Tensors have x along a and y in the plane of a and b, and a Born tensor is that of the atom at its site's listed position, with a row for each direction of the field. An element's sites are numbered in the structure's order.", "The listed frequencies are harmonic, at Γ and transverse, with each degenerate set given once, and a negative one is imaginary. Stability away from Γ wasn't calculated.", "The remaining notes are on the crystal's structure and ground state.", "r²SCAN can choose the wrong magnetic order, or give one to a crystal that really has none."], "caution": "Some of these results are doubtful; see the notes after them.", "values": {"static_permittivity": null, "electronic_permittivity": 10.5, "ionic_permittivity": null, "refractive_index": 3.25, "principal_refractive_indices": [3.087, 3.303, 3.341], "birefringence": 0.254, "reflectance_below_the_gap": 0.28, "electronic_polarisability_Å3_per_formula_unit": 18.9, "static_permittivity_tensor": null, "electronic_permittivity_tensor": [[10.9, 0, 0], [0, 9.53, 0], [0, 0, 11.2]], "born_charges_e": [{"site": "Sr1", "mean": 2.95, "tensor": [[2.25, 0, 0.06], [0, 3.17, 0], [0.58, 0, 3.42]]}, {"site": "Sr2", "mean": 2.64, "tensor": [[2.75, 0, -0.02], [0, 2.51, 0], [-0.73, 0, 2.66]]}, {"site": "Ru", "mean": 6.72, "tensor": [[5.8, 0, -0.56], [0, 9.06, 0], [-1.28, 0, 5.3]]}, {"site": "O1", "mean": -2.98, "tensor": [[-3.35, 1.81, -1.16], [2.02, -3.68, 0.81], [-1.53, 1.13, -1.92]]}, {"site": "O2", "mean": -2.53, "tensor": [[-1.86, 0, -0.93], [0, -2.13, 0], [-0.35, 0, -3.6]]}, {"site": "O3", "mean": -1.89, "tensor": [[-1.14, 0, -0.53], [0, -2.0, 0], [0.31, 0, -2.53]]}, {"site": "O4", "mean": -2.45, "tensor": [[-2.22, -0.83, 0.59], [-1.15, -3.47, 0.59], [0.34, 0.01, -1.66]]}], "infrared_active_frequencies_cm-1": [-129, 42, 57, 83, 92, 97, 111, 117, 127, 142, 142, 150, 156, 158, 159, 171, 183, 236, 283, 285, 295, 321, 333, 334, 348, 399, 403, 409, 443, 445, 522, 543, 545, 557, 613, 645, 675, 691, 712, 740], "permittivity_that_each_adds": null, "other_optical_frequencies_cm-1": [-132, -43, 69, 69, 73, 76, 78, 87, 95, 95, 96, 104, 125, 127, 128, 128, 136, 137, 151, 160, 163, 166, 177, 185, 210, 217, 219, 234, 257, 282, 287, 287, 293, 293, 304, 317, 324, 338, 379, 385, 400, 406, 406, 513, 545, 579, 581, 587, 596, 638, 648, 716, 730], "highest_polar_longitudinal_frequency_cm-1": 740}, "structure": {"cell": {"a": 7.058, "b": 5.542, "c": 10.857}, "sites": [["Sr", "4c", 0.0351, 0.25, 0.2062], ["Sr", "4c", 0.3136, 0.25, 0.9167], ["Ru", "4c", 0.3091, 0.25, 0.5638], ["O", "4a", 0, 0, 0], ["O", "4c", 0.2266, 0.25, 0.3971], ["O", "4c", 0.4657, 0.25, 0.6987], ["O", "8d", 0.1504, 0.0056, 0.6144]], "relaxed_in": "r²SCAN", "starting_structure": "a calculated one from the Alexandria database"}, "ground_state": {"method": "r²SCAN", "program": "dft", "energy_above_hull_meV_per_atom": 14, "magnetic_order": "antiferromagnetic"}, "notes_on_the_results": {"notes": ["In r²SCAN the gap is under 0.3 eV, so the crystal was relaxed again in PBEsol+U, with a U of 3.5 eV on Ru. These results are for that crystal, and the structure that is given is the one from which it began. The new cell is 2.0% smaller, and its gap on the k-mesh is 0.33 eV.", "The least direct gap is only 0.35 eV in PBEsol+U, whose gaps are usually too narrow, so the electronic permittivity and the figures that grow with it may be too large. In our tests r²SCAN's ε∞ was 7% above measurement in GaAs, but 29% in Cu₂O, whose band edge has d states.", "The static permittivity is too unsure to count as a result. A vibration at Γ is imaginary, at 132i cm⁻¹, so in PBEsol+U the crystal would distort, unless zero-point motion or heat holds it. The ions' response holds only at a minimum. Moving the atoms along the vibration at 132i cm⁻¹ would lower the space group to P2_12_12_1. From the electrons and the real vibrations alone, the static permittivity would be 26.5 along a, 54.6 along b and 25.8 along c, with a mean of 35.6. That leaves out a polar vibration that came out imaginary or at zero, so a real crystal's value may be far higher for a field along that vibration's dipole.", "The lowest optical vibration's kinetic energy is 77% O and 15% Ru, and the highest one's 96% O.", "By site, the lowest vibration's kinetic energy is 48% O3, 20% O2 and 15% Ru.", "With so narrow a gap the electronic permittivity can be far off.", "The structure's symmetry forbids piezoelectricity.", "A separate calculation in HSE06, on the structure that is given, gave a mean electronic permittivity of 5.28. HSE06 was usually the nearer to measurement in our tests on magnets, so this record's electronic permittivity and indices may be too high by more than its known error says. But with so narrow a gap HSE06's can be far off too.", "The remaining notes are on the crystal's structure and ground state.", "In its magnetic order, a distortion shifts atoms by up to 0.01 Å, which is averaged out in the structure that is given.", "Without a U, the gap in r²SCAN of a compound with moments on an open d shell can be several times too narrow.", "The ground state leaves out spin–orbit coupling, which is strong on Ru, and can change or remove the moments, and with them the order and any gap."]}, "run_times": {"this_property": ["PBEsol+U single point, 8 runs (64 atoms, spin-polarised): from 17 s (12 k-points) to 60 s (64 k-points) on 16 vCPUs (AMD EPYC), summing to 4.1 min.", "PBEsol+U search for the lowest filling of the orbitals (64 atoms, 4 k-points, spin-polarised, light settings): 2.2 min on 16 vCPUs (AMD EPYC).", "PBEsol+U relaxation (64 atoms, 24 k-points, spin-polarised, 7 steps): 48 s on 16 vCPUs (AMD EPYC).", "PBEsol+U single point with band energies, 2 runs (64 atoms, 54 k-points, spin-polarised): 76 s (bands at 26 k-points) and 2.6 min (bands at 72 k-points) on 16 vCPUs.", "PBEsol+U DFPT Γ-point phonons, permittivity and Born charges with their ground state (64 atoms, 54 k-points, further k-points of its own for the field's response, spin-polarised): 2.5 h on 16 vCPUs (AMD EPYC).", "Together these used 44 vCPU-hours."]}}